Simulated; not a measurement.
{"formula": "Hg3Te2Br2", "space_group": "I2_13", "property": "phonon spectrum", "method": {"name": "harmonic phonons by finite displacements in r²SCAN+rVV10", "program": "The DFT code for the forces and phonopy 4.13 for the interpolation, with our own scripts for the force constants and sums", "known_error": "In our tests of r²SCAN on insulators without moments, the highest optical frequency at Γ, without any longitudinal shift, was typically 1.3% from the measured one (91 crystals) and the entropy at 298 K 1.2% (62), with nine in ten within about 6 and 4%, but one soft polar mode was 30% too low."}, "notes": ["The force constants are from frozen waves at 3 distinct wavevectors, on a superlattice that is at least 16 Å across.", "The LO–TO splitting is from Born charges and ε∞ found by perturbation theory with r²SCAN.", "The optical frequencies at Γ are without the shift of the longitudinal modes.", "The sums over the modes are given whether or not the crystal survives to each temperature, and leave out anharmonicity and thermal expansion.", "An instability between the calculated wavevectors could be missed, as could a weak one to a uniform strain.", "The Debye temperature is that of a Debye spectrum with the same mean frequency, and can lie far from the usual one, which rests on the sound waves.", "The dispersion's lines are in the reciprocal axes of the conventional cell, and run from Γ up to the wave that doubles the primitive cell. A point with * is interpolated, which is least sure for the lowest branches, and can make a real mode imaginary. At ζ = 0 the longitudinal modes have their shift for that direction.", "The values leave out spin–orbit coupling.", "The remaining notes are on the crystal's structure and ground state.", "The gap in r²SCAN+rVV10 is typically 20 to 30% too narrow, by our tests."], "values": {"has_imaginary_modes": false, "highest_frequency_cm-1": 183, "optical_frequencies_at_gamma_cm-1": [14, 14, 14, 27, 27, 27, 34, 34, 42, 42, 42, 42, 54, 62, 62, 62, 66, 66, 66, 71, 71, 74, 74, 74, 83, 83, 83, 129, 129, 131, 131, 131, 134, 171, 171, 171, 181, 181, 181], "highest_longitudinal_frequency_at_gamma_cm-1": 183, "frequencies_at_zone_boundary_cm-1": {"N": [12, 14, 16, 19, 25, 25, 27, 30, 32, 37, 39, 40, 44, 46, 47, 54, 58, 61, 62, 65, 66, 68, 73, 77, 79, 81, 83, 85, 92, 97, 125, 126, 128, 129, 131, 132, 172, 172, 176, 178, 182, 183], "H": [20, 20, 27, 27, 27, 30, 30, 30, 31, 39, 39, 45, 45, 45, 47, 52, 52, 52, 63, 69, 69, 69, 83, 83, 83, 85, 85, 100, 100, 100, 124, 124, 124, 131, 131, 131, 172, 172, 178, 178, 178, 183]}, "dispersion_cm-1": {"(ζ, 0, 0)": {"ζ = 0": [0, 0, 0, 14, 14, 14, 27, 27, 28, 34, 34, 42, 42, 42, 47, 54, 62, 62, 62, 66, 66, 68, 71, 71, 74, 74, 78, 83, 83, 102, 129, 129, 131, 131, 131, 134, 171, 171, 174, 181, 181, 183], "ζ = 1/2*": [15, 17, 18, 19, 22, 28, 29, 30, 31, 35, 38, 41, 41, 44, 49, 54, 60, 60, 62, 64, 66, 69, 75, 78, 80, 81, 84, 86, 87, 100, 126, 127, 127, 131, 131, 133, 171, 172, 175, 179, 182, 183], "ζ = 1": [20, 20, 27, 27, 27, 30, 30, 30, 31, 39, 39, 45, 45, 45, 47, 52, 52, 52, 63, 69, 69, 69, 83, 83, 83, 85, 85, 100, 100, 100, 124, 124, 124, 131, 131, 131, 172, 172, 178, 178, 178, 183]}, "(ζ, ζ, 0)": {"ζ = 0": [0, 0, 0, 14, 14, 14, 27, 27, 28, 34, 34, 42, 42, 42, 47, 54, 62, 62, 62, 66, 66, 68, 71, 71, 74, 74, 78, 83, 83, 102, 129, 129, 131, 131, 131, 134, 171, 171, 174, 181, 181, 183], "ζ = 1/4*": [6, 12, 14, 14, 21, 24, 27, 28, 30, 33, 36, 40, 42, 44, 49, 57, 58, 61, 63, 65, 65, 69, 71, 74, 76, 79, 81, 82, 85, 101, 127, 128, 130, 130, 132, 134, 172, 172, 174, 180, 182, 183], "ζ = 1/2": [12, 14, 16, 19, 25, 25, 27, 30, 32, 37, 39, 40, 44, 46, 47, 54, 58, 61, 62, 65, 66, 68, 73, 77, 79, 81, 83, 85, 92, 97, 125, 126, 128, 129, 131, 132, 172, 172, 176, 178, 182, 183]}, "(ζ, ζ, ζ)": {"ζ = 0": [0, 0, 0, 14, 14, 14, 27, 27, 28, 34, 34, 42, 42, 42, 47, 54, 62, 62, 62, 66, 66, 68, 71, 71, 74, 74, 78, 83, 83, 102, 129, 129, 131, 131, 131, 134, 171, 171, 174, 181, 181, 183], "ζ = 1/2*": [15, 15, 17, 17, 28, 28, 28, 28, 35, 35, 41, 41, 42, 42, 53, 53, 57, 57, 63, 63, 66, 66, 74, 74, 82, 82, 86, 86, 90, 90, 126, 126, 127, 127, 131, 131, 173, 173, 177, 177, 183, 183], "ζ = 1": [20, 20, 27, 27, 27, 30, 30, 30, 31, 39, 39, 45, 45, 45, 47, 52, 52, 52, 63, 69, 69, 69, 83, 83, 83, 85, 85, 100, 100, 100, 124, 124, 124, 131, 131, 131, 172, 172, 178, 178, 178, 183]}}, "density_of_states": {"bin_width_cm-1": 10, "percent_of_modes": [1, 9, 9, 8, 8, 6, 11, 6, 9, 4, 0, 0, 8, 6, 0, 0, 0, 10, 5]}, "mean_frequency_cm-1": 81, "mean_frequency_by_element_cm-1": {"Hg": 62, "Te": 114, "Br": 76}, "debye_temperature_of_the_mean_frequency_K": 155, "widest_gap_cm-1": 37, "branch_groups": [{"branches": 30, "range_cm-1": [0, 102], "kinetic_energy_percent": {"Hg": 50, "Br": 39, "Te": 12}}, {"branches": 6, "range_cm-1": [124, 134], "kinetic_energy_percent": {"Te": 94}}, {"branches": 6, "range_cm-1": [171, 183], "kinetic_energy_percent": {"Hg": 52, "Te": 47}}], "zero_point_energy_meV_per_atom": 15.0, "vibrational_free_energy_meV_per_atom": {"50 K": 11, "100 K": 0, "200 K": -39, "298 K": -90, "600 K": -291, "1000 K": -618}, "vibrational_entropy_J_per_K_mol_atoms": {"50 K": 15.6, "100 K": 29.0, "200 K": 44.9, "298 K": 54.6, "600 K": 71.9, "1000 K": 84.6}, "isochoric_heat_capacity_J_per_K_mol_atoms": {"50 K": 16.3, "100 K": 21.7, "200 K": 24.0, "298 K": 24.5, "600 K": 24.8, "1000 K": 24.9}, "isochoric_specific_heat_at_298_K_J_per_g_K": 0.169, "mean_on_site_force_constant_N_per_m": {"Hg": 82, "Te": 119, "Br": 29}, "rms_displacement_along_one_axis_at_298_K_Å": {"Hg": 0.221, "Te": 0.173, "Br": 0.182}, "rms_displacement_along_one_axis_at_0_K_Å": {"Hg": 0.05, "Te": 0.044, "Br": 0.057}}, "structure": {"cell": {"a": 9.574}, "sites": [["Hg", "12b", 0.3084, 0, 0.25], ["Te", "8a", 0.2794, 0.2794, 0.2794], ["Br", "8a", 0.0199, 0.0199, 0.0199]], "relaxed_in": "r²SCAN+rVV10", "starting_structure": "a measured one from the Crystallography Open Database"}, "ground_state": {"method": "r²SCAN+rVV10", "program": "dft", "energy_above_hull_meV_per_atom": 0, "magnetic_order": "none"}, "notes_on_the_results": {"notes": ["The zone's boundary is listed only where a wave doubles the cell. The softest mode there has 79% of its kinetic energy on Hg and 12% on Te, and moves the atoms mostly across the wavevector. Hg moves furthest."]}, "run_times": {"this_property": ["r²SCAN+rVV10 single point (14 atoms, 4×4×4 k-mesh): 15 s on 4 vCPUs (AMD EPYC).", "r²SCAN+rVV10 single point, 33 runs: from 12 s (14 atoms, 4×4×4 k-mesh) to 40 s (28 atoms, 32 k-points) on 16 vCPUs (AMD EPYC), summing to 16 min.", "r²SCAN DFPT permittivity and Born charges with their ground state (14 atoms, 32 k-points, further k-points of its own for the field's response): 1.9 min on 4 vCPUs (Intel Xeon Platinum 8488C).", "phonopy, phonon spectrum and thermal properties from given force constants (14 atoms): 2 s on 4 vCPUs (AMD EPYC).", "phonopy, phonon density of states from given force constants (14 atoms): 2 s on 4 vCPUs (AMD EPYC).", "phonopy, phonon dispersion from given force constants (14 atoms): 1 s on 4 vCPUs (AMD EPYC).", "Together these used 4.4 vCPU-hours."]}}